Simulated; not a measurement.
{"formula": "Ba3Ru2O7", "space_group": "I4/mmm", "property": "phonon-limited electrical resistivity", "method": {"name": "An attempt at harmonic phonons and their coupling to each spin's electrons by linear response in PBEsol, without spin–orbit coupling, and then at the Boltzmann equation with the spins held as they came out, whose result our own script scales to the converged plasma energies", "program": "dft"}, "notes": ["Magnons and disorder of the spins are left out. They add to the resistivity and mix the two spins' currents, the more so the nearer the ordering temperature is, which isn't calculated here.", "These numbers are for spins that are held in order, which can itself make directions differ. If the real crystal orders only below 300 K, or not at all, then at 300 K its current isn't polarised, and any disordered moments may scatter more than the phonons do.", "It's in PBEsol since we don't run r²SCAN's linear response on magnets.", "The remaining notes are on the crystal's structure and ground state.", "Without a U, r²SCAN can turn an insulating oxide or halide with moments into a metal.", "r²SCAN can give a metal moments that are too large, or that the real one lacks, and can choose the wrong order."], "caution": "Some of these results are doubtful; see the notes after them.", "values": {"resistivity_300K_microohm_cm": null}, "structure": {"cell": {"a": 4.032, "c": 21.226}, "sites": [["Ba", "2a", 0, 0, 0], ["Ba", "4e", 0, 0, 0.1833], ["Ru", "4e", 0, 0, 0.4051], ["O", "2b", 0, 0, 0.5], ["O", "4e", 0, 0, 0.3112], ["O", "8g", 0, 0.5, 0.095]], "relaxed_in": "r²SCAN", "starting_structure": "a calculated one, made by putting other elements into a structure from the Materials Project or the Crystallography Open Database and relaxing it with the learned potential PET-OMat"}, "ground_state": {"method": "r²SCAN", "program": "dft", "energy_above_hull_meV_per_atom": 10, "magnetic_order": "ferromagnetic", "kind_of_order_is_decided_in_this_method": false}, "notes_on_the_results": {"notes": ["No value is given. PBEsol loses or turns 61% of its moments, so the response would be of another state than the ground state's. Either state may be the real one.", "The run's numbers follow all the same. They may be far off.", "The DFT code relaxed the crystal again in PBEsol, starting from the ground state's magnetic order, where its volume is 3.9% smaller and its cell's proportions change by 3%. The moments within its atoms' spheres are 60% below the ground state's, and its net moment is 1.74 μB per formula unit, against the ground state's 4.14. Linear response gave its harmonic phonons and their coupling to each spin's electrons, on a mesh that stands for a supercell 18 Å wide.", "With the spins held as they came out, the Boltzmann equation gives a perfect crystal 125 μΩ cm from phonons at 300 K, as the inverse of its mean conductivity. It is 83.9 in the plane of a and b, and 8786 along c. The mean free path, weighted by the current, is 1.45 nm. That is so short that a real crystal's resistivity would begin to saturate.", "Carriers, in PBEsol: those of the majority spin have a plasma energy of 2.05 eV and 0.34 states per eV per atom, with λ = 2.85 and λ_tr = 2.93. Those of the minority have a plasma energy of 2.72 eV and 0.29 states per eV per atom, with λ = 1.37 and λ_tr = 1.10. λ_tr counts each collision by how much it turns the current.", "By Ziman's formula, each spin's conductivity goes as its plasma energy squared over λ_tr. If only phonons scatter, and no collision flips a spin, the current's spin polarisation is then −67% in the mean over directions, and runs from −81% to −67% with the direction.", "By Drude's formula, the resistivity is scaled from the plasma energies on the Fermi surface's mesh to the converged ones. On half as many points along each axis of that mesh, it differs by up to 4%. For any spin that carries much of the current, the full mesh's density of states is within 3% of the converged one. There were 2 runs, in which the phonons' mesh, the k-points and the Fermi surface's mesh stood for supercells of the following widths. At 12, 35 and 95 Å, some phonons came out imaginary between the calculated wavevectors. The run at 18, 35 and 105 Å gave this result. Since another run had very soft or imaginary phonons, the crystal may be nearly unstable, and the result is rougher than usual. The phonons were calculated directly at none of the wavevectors that would double the primitive cell, so an instability there could be missed.", "The remaining notes are on the crystal's structure and ground state.", "The magnetic order is undecided, since the lowest states are too close to rank with confidence.", "The ground state leaves out spin–orbit coupling, which is strong on Ru, and can change or remove the moments, and with them the order and any gap."], "on_the_method": {"known_error": "It leaves out magnons and disorder of the spins, and in our tests it gave 0.24 to 0.79 times the measured resistivities of seven magnets that are ordered at 300 K, and Fe's current a polarisation of 21%, against 77% measured in a film (arXiv:2412.20531). Those runs had passed the checks that this one failed."}}, "run_times": {"this_property": ["PBEsol single point, 2 runs (12 atoms, spin-polarised): 12 s (64 k-points) and 31 s (675 k-points) on 4 vCPUs (AMD EPYC).", "PBEsol relaxation (12 atoms, 243 k-points, spin-polarised, 13 steps): 23 s on 16 vCPUs (AMD EPYC).", "PBEsol DFPT electron–phonon coupling with its ground state and Boltzmann resistivity, stopped early after an imaginary phonon (12 atoms, 243 k-points, 9-point q-mesh, spin-polarised): 16 min on 60 vCPUs (AMD EPYC).", "PBEsol DFPT electron–phonon coupling with its ground state and Boltzmann resistivity (12 atoms, 200 k-points, 25-point q-mesh, 5,400-point fine k- and q-mesh, spin-polarised): 37 min on 60 vCPUs (AMD EPYC).", "Together these used 54 vCPU-hours."]}}